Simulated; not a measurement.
{"formula": "ZrVO4", "space_group": "I4_1md", "property": "effective masses", "method": {"name": "r²SCAN+U without spin–orbit coupling or phonons, as the bare bands' conductivity masses, averaged over each edge's carriers at 300 K", "program": "The DFT code and BoltzTraP2 26.3.1", "known_error": "We have no test on magnets, whose masses depend strongly on the functional and the U."}, "notes": ["A carrier's mass is the harmonic mean over directions.", "The distance to the next band is the least at one k-point, among the states within 0.1 eV of the edge.", "A density-of-states mass is that of one band with both spins which would hold as many carriers.", "The moments are held in their order, which a real crystal may have lost at 300 K. Another order, even of nearly the same energy, can halve or double a heavy mass.", "These masses can depend strongly on the U, and with the same U two codes differed by a quarter in one of our tests. Real carriers in such a crystal may hop as small polarons, which are left out.", "Coordinates of k are in the reciprocal axes of the conventional cell.", "The remaining notes are on the crystal's structure and ground state.", "r²SCAN+U can choose the wrong magnetic order, or give one to a crystal that really has none.", "A U can give moments to a compound with one d electron that really has none, as it does the metal SrVO₃, and VO₂, whose ions really pair."], "caution": "Some of these results are doubtful; see the notes after them.", "values": {"electron_mass_mₑ": 1.7, "electron_masses_by_direction_mₑ": {"in the ab plane": 1.7, "along c": 1.7}, "electron_density_of_states_mass_mₑ": 1.4, "effective_density_of_conduction_states_at_300_K_per_cm3": 4e+19, "conduction_bottom_at": "Γ", "distance_to_the_next_conduction_band_of_its_spin_eV": 0.0, "distance_to_the_conduction_bottom_of_the_other_spin_eV": 0.85, "hole_mass_mₑ": 2.3, "hole_masses_by_direction_mₑ": {"in the ab plane": 2.0, "along c": 3.0}, "hole_density_of_states_mass_mₑ": 3.1, "effective_density_of_valence_states_at_300_K_per_cm3": 1.4e+20, "valence_top_at": "near k = (0.61, 0, 0)", "distance_to_the_next_valence_band_of_its_spin_eV": 0.0, "distance_to_the_valence_top_of_the_other_spin_eV": 1.14}, "structure": {"cell": {"a": 6.662, "c": 6.137}, "sites": [["Zr", "4a", 0, 0, 0], ["V", "4a", 0, 0, 0.4998], ["O", "8b", 0, 0.1919, 0.2729], ["O", "8b", 0, 0.1971, 0.7344]], "relaxed_in": "r²SCAN+U (U = 1 eV on V)", "starting_structure": "a calculated one from the Alexandria database"}, "ground_state": {"method": "r²SCAN+U", "program": "dft", "energy_above_hull_meV_per_atom": 104, "magnetic_order": "ferromagnetic"}, "notes_on_the_results": {"notes": ["The gap of these bands, 0.59 eV, is well under HSE06's, 2.11, but HSE06 can overstate the gaps of such compounds, so either may be the nearer.", "The real crystal may be a metal, without these band edges.", "The remaining notes are on the crystal's structure and ground state.", "Another structure of this formula, one from Alexandria in space group P2/c, lies 98 meV per atom below the crystal."]}, "run_times": {"this_property": ["r²SCAN+U single point with band energies, 5 runs (12 atoms, 256 k-points, spin-polarised): from 14 s (bands at 59 k-points) to 36 s (bands at 320 k-points) on 16 vCPUs (AMD EPYC), summing to 2.2 min.", "r²SCAN+U single point with band energies, 2 runs (12 atoms, 256 k-points, spin-polarised): 22 s (bands at 1 k-point) and 25 s (bands at 27 k-points) on 4 vCPUs (AMD EPYC).", "BoltzTraP2, band interpolation and Boltzmann transport (12 atoms, 5 bands, 570 irreducible k-points): 30 s on 4 vCPUs (AMD EPYC).", "Together these used 40 vCPU-minutes."]}}